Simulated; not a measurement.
{"formula": "PbZrO3", "space_group": "Pba2", "property": "spontaneous polarisation and its reversal", "method": {"name": "r²SCAN, by the Berry phase along a path from a relaxed non-polar structure, at 0 K", "program": "The DFT code, with our own scripts for that structure, the path, the branch and the barrier", "known_error": "In our tests on 22 ferroelectric phases, the polarisation at 0 K was typically 28% from the one measured at finite temperature and usually too high, by half or more in all five with barriers under 5 meV per atom. At worst it was 6.6 times the measured one in SrBi₂Ta₂O₉ and 3.5 times in Sn₂P₂S₆, or 1.9 and 2.3 times other published values, which we took up only after seeing those misses. No measurement tests the barrier or the field."}, "notes": ["The polarisation is the change from the reference, a non-polar structure halfway to the reversed crystal, on the one branch that the Berry phase follows over 7 points of a path from there to the crystal, which are interpolated and not relaxed. It is the charge that this route carries, and one that moves other atoms, or turns whole molecules, can give another size or the opposite sign.", "The reference was relaxed with its symmetry held, and is given with its own axes, origin and order of sites.", "The shifts of the crystal's sites run from the reference to the crystal, and are measured from the mean of the O atoms.", "The reference is the top of the path. Another route could be easier.", "The ideal field comes from the path's steepest slope of the energy against the polarisation, with the whole crystal turning over at once. Real crystals switch at far lower fields, by moving the walls between domains, if they don't break down first.", "References were sought only in the crystal's primitive cell. An antipolar order that needs a larger cell wasn't tried, and could lie far lower, even below the crystal.", "Where a cation has a lone pair, as Pb, Bi and Sn can, r²SCAN can greatly overstate the polar distortion, as it did in PbTiO₃ and Sn₂P₂S₆.", "The values leave out spin–orbit coupling.", "The remaining notes are on the crystal's structure and ground state.", "The gap in r²SCAN is typically 20 to 30% too narrow, by our tests.", "With spin–orbit coupling a gap in r²SCAN is usually too narrow, so it needn't be nearer the real one than the gap without."], "caution": "Some of these results are doubtful; see the notes after them.", "values": {"spontaneous_polarisation_μC_per_cm2": 43.2, "switching_barrier_upper_bound_meV_per_atom": 2.5, "polar_well_depth_upper_bound_meV_per_atom": 2.5, "ideal_switching_field_upper_bound_MV_per_cm": 0.9, "its_components_along_the_axes_μC_per_cm2": {"c": 43.2}, "quanta_between_branches_μC_per_cm2": {"c": 22.8}, "shifts_along_the_polarisation_Å": {"Pb": 0.35, "Zr": 0.15, "O1": -0.11, "O2": 0.0, "O3": -0.01, "O4": 0.07}, "reference_band_gap_eV": 3.15, "reference_energy_above_the_crystal_meV_per_atom": 2.5, "reference_structure": {"space_group": "Pbam", "cell": {"a": 5.993, "b": 11.856, "c": 4.126}, "sites": [["Pb", "4g", 0.1908, 0.1469, 0], ["Zr", "4h", 0.2419, 0.3821, 0.5], ["O", "2b", 0, 0, 0.5], ["O", "2d", 0, 0.5, 0.5], ["O", "4g", 0.2149, 0.8575, 0], ["O", "4h", 0.0412, 0.2381, 0.5]]}}, "structure": {"cell": {"a": 5.948, "b": 11.8, "c": 4.185}, "sites": [["Pb", "4c", 0.1912, 0.1344, 0], ["Zr", "4c", 0.2386, 0.3781, 0.4515], ["O", "2a", 0, 0, 0.3893], ["O", "2b", 0, 0.5, 0.4171], ["O", "4c", 0.0307, 0.2394, 0.4129], ["O", "4c", 0.2162, 0.8655, 0.9325]], "relaxed_in": "r²SCAN", "starting_structure": "a calculated one from the Materials Project"}, "ground_state": {"method": "r²SCAN", "program": "dft", "energy_above_hull_meV_per_atom": 37, "magnetic_order": "none"}, "notes_on_the_results": {"notes": ["The path has a gap at every point that was calculated.", "Another reference, in space group Pmma, lies 28.4 meV per atom above the crystal. Its unrelaxed path's barrier is 28.4 meV per atom. It gives the same polarisation.", "Another reference, in space group Pmma, lies 28.6 meV per atom above the crystal. Its unrelaxed path's barrier is 28.6 meV per atom. It gives the same polarisation.", "The search went on to far references, which take a large shear, or a shift of over 1.2 Å for some atom or 0.56 Å as a root mean square. Their paths' values are printed only for comparison, since a real crystal may well not switch by so long a route.", "A far one, in space group P4/mbm, lies 1137 meV per atom above the crystal. Its unrelaxed path's barrier is 1137 meV per atom, and it carries 43.2 μC/cm².", "The remaining notes are on the crystal's structure and ground state.", "The crystal's relaxation began in space group Pba2 with 40 atoms in the primitive cell, and ended within 0.03 Å of a smaller cell in that group."]}, "run_times": {"this_property": ["r²SCAN relaxation, 4 runs (20 atoms, 32 k-points): from 19 s (8 steps) to 57 s (25 steps) on 4 vCPUs (AMD EPYC), summing to 2.4 min.", "r²SCAN relaxation, 5 runs (20 atoms): from 12 s (32 k-points, 7 steps) to 15 s (72 k-points, 5 steps) on 16 vCPUs (AMD EPYC), summing to 65 s.", "r²SCAN single point, 4 runs: from 11 s (10 atoms, 280 k-points) to 24 s (20 atoms, 140 k-points) on 4 vCPUs (AMD EPYC), summing to 71 s.", "r²SCAN single point with band energies, 3 runs (20 atoms): from 11 s (32 k-points, bands at 73 k-points) to 16 s (72 k-points, bands at 61 k-points) on 16 vCPUs (AMD EPYC), summing to 39 s.", "r²SCAN single point with band energies, 7 runs: from 7 s (10 atoms, 72 k-points, bands at 14 k-points) to 21 s (20 atoms, 32 k-points, bands at 21 k-points) on 4 vCPUs (AMD EPYC), summing to 1.9 min.", "r²SCAN single point with Berry-phase polarisation, 22 runs (20 atoms): from 15 s (90 k-points) to 40 s (150 k-points) on 4 vCPUs (AMD EPYC), summing to 9.3 min.", "r²SCAN single point with Berry-phase polarisation, 8 runs (20 atoms, 150 k-points): 10 to 18 s each on 16 vCPUs (AMD EPYC), summing to 1.9 min.", "The learned potential PET-OMat, screening of polarisation-switching paths (20 atoms, 2 paths): 27 s on 4 vCPUs (AMD EPYC).", "Together these used 2.0 vCPU-hours."]}}